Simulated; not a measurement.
{"formula": "Sr2ZnTe3", "space_group": "Pnma", "property": "electric field gradients and quadrupole couplings", "method": {"name": "r²SCAN+rVV10", "program": "dft", "known_error": "In our tests on 74 crystals, 83 quadrupole couplings of various elements lay typically 10% from the measured ones, and within 25% four times in five, though small ones can be far off."}, "notes": ["The gradients are for atoms at rest. Vzz is the tensor's principal value of largest size. A coupling is the size of eQVzz/h, for the isotope's tabulated quadrupole moment Q (Stone, IAEA, INDC(NDS)-0833, 2021). A site's number counts its element's sites in the structure's order.", "Spin–orbit coupling is left out, which can move the gradients at and beside Te. In our tests it moved some heavy elements' by next to nothing, and Bi's in Bi₂Se₃ by over half.", "The remaining notes are on the crystal's structure and ground state.", "The gap in r²SCAN+rVV10 is typically 20 to 30% too narrow, by our tests.", "With spin–orbit coupling a gap in r²SCAN+rVV10 is usually too narrow, so it needn't be nearer the real one than the gap without."], "caution": "Some of these results are doubtful; see the notes after them.", "structure": {"cell": {"a": 9.465, "b": 4.485, "c": 18.322}, "sites": [["Sr", "4c", 0.0751, 0.25, 0.2132], ["Sr", "4c", 0.2523, 0.25, 0.9608], ["Zn", "4c", 0.1364, 0.25, 0.6366], ["Te", "4c", 0.005, 0.25, 0.4005], ["Te", "4c", 0.1905, 0.25, 0.7781], ["Te", "4c", 0.3823, 0.25, 0.5702]], "relaxed_in": "r²SCAN+rVV10", "starting_structure": "a calculated one from the Alexandria database"}, "values": {"sites": {"Sr1": {"Vzz_1e21_V_per_m2": 1.66, "asymmetry": 0.94, "isotope": "87Sr", "quadrupole_coupling_size_MHz": 12.2, "highest_NQR_line_MHz": 1.88}, "Sr2": {"Vzz_1e21_V_per_m2": 2.15, "asymmetry": 0.91, "isotope": "87Sr", "quadrupole_coupling_size_MHz": 15.8, "highest_NQR_line_MHz": 2.45}, "Zn": {"Vzz_1e21_V_per_m2": -1.48, "asymmetry": 0.43, "Vzz_axis": "at 21° to its shortest bond (to Te)", "isotope": "67Zn", "quadrupole_coupling_size_MHz": 4.36, "highest_NQR_line_MHz": 1.26}, "Te1": {"Vzz_1e21_V_per_m2": -22.1, "asymmetry": 0.98}, "Te2": {"Vzz_1e21_V_per_m2": 19.0, "asymmetry": 0.03}, "Te3": {"Vzz_1e21_V_per_m2": 19.1, "asymmetry": 0.22}}}, "ground_state": {"method": "r²SCAN+rVV10", "program": "dft", "energy_above_hull_meV_per_atom": 68, "magnetic_order": "none"}, "notes_on_the_results": {"notes": ["Where the asymmetry is near 1, Vzz's sign and axis say little.", "The remaining notes are on the crystal's structure and ground state.", "The ground state's band edges weren't searched for again with spin–orbit coupling, so its gap with that may be too wide."]}, "run_times": {"this_property": ["r²SCAN+rVV10 single point with electric field gradients (24 atoms, 60 k-points): 20 s on 16 vCPUs (AMD EPYC)."]}}